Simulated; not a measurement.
{"formula": "Mg6SnBi2", "space_group": "Immm", "property": "Bader charges", "method": {"name": "r²SCAN+rVV10, with Bader's analysis of the density", "program": "our DFT code", "known_error": "In our tests on over 100 crystals, our DFT code's and VASP's mean charges of an element differed by 0.01 e in the median, and by about 0.3 e at most, in perchlorates, where our DFT code's match a calculation with all the electrons."}, "notes": ["A Bader charge is not an oxidation state: in a salt it's usually smaller, and in an alloy it also counts how the atoms share the space.", "Our own script averages the atoms' charges, and gives any maximum of the density on a bond between two like atoms of a non-metal or metalloid to those atoms.", "Electrons between the atoms, as in an electride, count as an atom's unless the density has a maximum there.", "The values leave out spin–orbit coupling."], "structure": {"cell": {"a": 5.311, "b": 6.687, "c": 14.041}, "sites": [["Mg", "4g", 0, 0.2236, 0], ["Mg", "8l", 0, 0.2336, 0.3393], ["Sn", "2b", 0, 0.5, 0.5], ["Bi", "4j", 0.5, 0, 0.3326]], "relaxed_in": "r²SCAN+rVV10", "starting_structure": "a calculated one from the Alexandria database"}, "values": {"mean_charges_e": {"Mg": 1.38, "Sn": -3.09, "Bi": -2.61}, "mean_basin_volumes_Å3": {"Mg": 10.2, "Sn": 63.4, "Bi": 62.3}}, "ground_state": {"method": "r²SCAN+rVV10", "program": "our DFT code", "energy_above_hull_meV_per_atom": 123, "magnetic_order": "none"}, "run_times": {"this_property": ["Our DFT code, r²SCAN+rVV10 single point with Bader charges (9 atoms, 360 k-points): 14 s on 16 vCPUs (AMD EPYC)."]}}